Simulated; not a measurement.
{"material": "YIn₃ on InAlAs₂(110)", "family": "metallic compounds on III–V and II–VI semiconductors", "design": {"semiconductor": "InAlAs2", "face": "(110)", "contact": "YIn3"}, "name": "YIn₃ on InAlAs₂(110)", "semiconductor": "InAlAs2", "semiconductor_face": "(110)", "contact": "YIn3", "contact_structure": "relaxed from COD 1539399", "contact_space_group": "Pm-3m", "spin": "none, so any magnetic order is left out", "terminating_element": null, "segregated_element": null, "method": "Periodic cells of alternating semiconductor and contact, each with two interfaces and its own orientation of the contact, which takes the strain. The learned potential PET-MAD chose each cell's endings and arrangement. Our DFT code then relaxed all but the semiconductor's middle in r²SCAN (with that build's own PAW datasets, at 480 eV). That build's own runs of the bulk crystals set its energies and levels against tables of the crystals' lattices, energies of formation and HSE06 band edges. Those tables and the comparison with measurements were made beforehand, with older builds of our DFT code. The potential searched the cell twice, on slabs with 6 and with 12 Å of the contact, and the first structure was kept unless the second was over 0.02 J/m² lower by that potential. A barrier joins r²SCAN's Fermi level to the bulk's HSE06 band edges through the electrostatic potential in that middle, with spin–orbit coupling in the valence edge. It and the interface energy are means of the cell's two interfaces. The interface energy is against the bulk semiconductor and the strained contact, whose strain energy is the learned potential's, at the chemical potentials given, which are in the middle of any range that is left free, and against the pure element for any added atoms. That with no reservoir has each cell at the potentials that favour it least, of those that the two crystals allow with the difference between the two mixed elements held as given. A relaxation has settled once its forces are under 0.12 eV/Å and the next step promises under 0.03 eV, or once they are under 0.35 eV/Å and two steps have gained under 0.03 eV.", "check_against_measurements": {"summary": "This method failed its comparison with measurements on such contacts. Against 47 published barriers of cleanly laid contacts on III–V crystals, nearly all pure metals and two on an antimony-covered face, it was 0.30 eV off (root mean square), and 0.19 eV too low on average. The difference between two contacts on one crystal was 0.22 eV off, which is worse than the 0.17 eV of predicting none, though the difference between two semiconductors under one metal did beat that. These compounds, the ordered alloys and interface energies are unchecked. So these values are this method's, and aren't known to be a real contact's.", "properties": {}}, "notes": ["with one cell, the barrier is that of the arrangement found, and another search could give a different one", "arsenic's chemical potential is against its layers as r²SCAN relaxed them, which lie much further apart than in grey arsenic", "every interface is clean and at 0 K; the search lets the outer 3 to 4 Å of each crystal mix, which for a reactive metal can take up most or all of the contact, as that may be only 11 Å thick", "the search is short and can miss the lowest arrangement, and the barriers have no image lowering or band bending", "the k-mesh is shifted to leave out the zone's centre, so states at a band's very edge aren't sampled; a negative barrier means that the Fermi level lies in the band, and its size is rough", "VASP supplied the band edges' small steps from the k-mesh to the true extrema, and the spin–orbit shift", "the two mixed elements' chemical potentials differ as the energies of formation of InAs and AlAs do, or as nearly as the contact allows", "InAlAs₂ is an ordered crystal, which stands for the alloy with equal parts"], "electron_barrier_eV": 0.46, "hole_barrier_eV": 0.9, "hse06_band_gap_eV": 1.36, "interface_energy_J_per_m2": 0.34, "interface_energy_with_no_reservoir_J_per_m2": 0.84, "values_are": "means over the cells", "cells_without_a_result": 0, "barrier_standard_error_eV": 0.19, "barrier_standard_error_is": "from the difference between a cell's two interfaces", "chemical_potentials_against_the_elements_eV": {"In": -0.36, "Al": -0.84, "As": -0.39, "Y": -1.08}, "cells": [{"contact_face": "(110)", "contact_strains_percent": [4.4, 4.0], "area_angstrom2": 98.1, "formula": "Al24As53In63Y17", "electron_barrier_eV": 0.46, "hole_barrier_eV": 0.9, "interface_energy_J_per_m2": 0.34, "rough_electron_barriers_at_the_semiconductors_upper_and_lower_faces_from_the_field_in_its_middle_eV": [0.26, 0.65], "k_mesh": [4, 2, 1], "largest_force_eV_per_angstrom": 0.069, "relaxation_settled": true, "thickest_mixed_layer_angstrom": 1.0, "contact_atoms": 53, "contact_atoms_over_3.6_angstrom_from_the_semiconductors": 34, "structure_from_the_learned_potential": {"lattice_angstrom": [[8.311, 0.0, 0.0], [0.0, 11.803, 0.0], [3.772, 2.535, 41.434]], "species": ["Y", "Y", "Y", "In", "In", "In", "In", "In", "In", "In", "In", "In", "As", "In", "As", "Y", "Y", "Y", "As", "As", "In", "As", "In", "As", "As", "As", "Al", "Al", "Al", "Al", "As", "As", "As", "In", "In", "As", "As", "In", "In", "Al", "Al", "Al", "Al", "As", "As", "As", "As", "As", "As", "As", "As", "In", "In", "In", "In", "Al", "As", "Al", "As", "Al", "As", "Al", "As", "As", "As", "As", "As", "In", "In", "In", "In", "Al", "As", "Al", "As", "Al", "As", "Al", "As", "As", "As", "As", "As", "In", "In", "In", "In", "Al", "As", "Al", "As", "Al", "As", "Al", "As", "As", "As", "As", "As", "In", "In", "In", "In", "Al", "Al", "Al", "Al", "As", "As", "As", "As", "As", "As", "In", "As", "In", "As", "In", "In", "Y", "Y", "In", "Y", "Y", "Y", "In", "In", "In", "In", "In", "In", "In", "In", "Y", "In", "In", "In", "Y", "Y", "In", "In", "In", "In", "In", "In", "In", "In", "In", "Y", "Y", "Y", "In", "In", "In", "In", "In", "In"], "cartesian_positions_angstrom": [[5.53, 5.678, -18.176], [2.728, 9.607, -18.086], [0.071, 1.7, -17.792], [2.682, 3.718, -17.802], [8.213, 7.869, -17.799], [5.571, 11.544, -17.691], [2.9, 6.739, -16.633], [5.442, 8.685, -16.416], [7.994, 4.901, -16.368], [5.254, 2.839, -16.306], [0.167, 10.595, -16.303], [2.988, 0.378, -16.008], [7.874, 2.381, -15.072], [5.42, 5.981, -15.089], [1.37, 5.863, -14.58], [6.107, 0.321, -14.307], [2.245, 3.148, -14.347], [1.961, 8.61, -14.104], [8.142, 10.326, -13.492], [3.92, 10.549, -13.457], [5.963, 8.71, -13.494], [4.577, 4.353, -13.222], [7.156, 3.705, -12.776], [2.04, 1.556, -11.756], [2.076, 7.197, -11.582], [6.286, 1.361, -11.521], [0.084, 11.839, -11.443], [4.03, 11.91, -11.406], [0.002, 5.822, -11.338], [4.156, 5.858, -11.325], [6.228, 7.227, -11.35], [0.078, 10.467, -9.385], [4.138, 10.496, -9.378], [2.043, 2.903, -9.458], [2.109, 8.79, -9.461], [4.124, 4.507, -9.284], [8.3, 4.534, -9.245], [6.26, 8.938, -9.36], [6.212, 2.932, -9.296], [0.033, 11.787, -7.282], [4.133, 11.793, -7.271], [4.15, 5.912, -7.253], [8.314, 5.935, -7.231], [2.079, 1.363, -7.311], [2.085, 7.271, -7.299], [6.228, 7.279, -7.296], [6.24, 1.297, -7.262], [8.311, 10.455, -5.194], [8.311, 4.554, -5.194], [4.156, 10.455, -5.194], [4.156, 4.554, -5.194], [6.233, 8.852, -5.194], [6.233, 2.951, -5.194], [2.078, 8.852, -5.194], [2.078, 2.951, -5.194], [8.311, 0.0, -3.117], [6.233, 7.249, -3.117], [8.311, 5.901, -3.117], [6.233, 1.348, -3.117], [4.156, 0.0, -3.117], [2.078, 7.249, -3.117], [4.156, 5.901, -3.117], [2.078, 1.348, -3.117], [8.311, 10.455, -1.039], [8.311, 4.554, -1.039], [4.156, 10.455, -1.039], [4.156, 4.554, -1.039], [6.233, 8.852, -1.039], [6.233, 2.951, -1.039], [2.078, 8.852, -1.039], [2.078, 2.951, -1.039], [8.311, 0.0, 1.039], [6.233, 7.249, 1.039], [8.311, 5.901, 1.039], [6.233, 1.348, 1.039], [4.156, 0.0, 1.039], [2.078, 7.249, 1.039], [4.156, 5.901, 1.039], [2.078, 1.348, 1.039], [8.311, 10.455, 3.117], [8.311, 4.554, 3.117], [4.156, 10.455, 3.117], [4.156, 4.554, 3.117], [6.233, 8.852, 3.117], [6.233, 2.951, 3.117], [2.078, 8.852, 3.117], [2.078, 2.951, 3.117], [8.311, 0.0, 5.194], [6.233, 7.249, 5.194], [8.311, 5.901, 5.194], [6.233, 1.348, 5.194], [4.156, 0.0, 5.194], [2.078, 7.249, 5.194], [4.156, 5.901, 5.194], [2.078, 1.348, 5.194], [0.03, 10.435, 7.244], [4.138, 4.538, 7.26], [4.167, 10.445, 7.271], [8.278, 4.552, 7.296], [2.038, 2.97, 7.249], [6.212, 2.949, 7.265], [6.256, 8.847, 7.274], [2.105, 8.812, 7.312], [8.143, 11.801, 9.254], [4.16, 11.85, 9.282], [4.309, 5.881, 9.303], [8.274, 5.82, 9.412], [2.015, 1.361, 9.406], [6.293, 7.3, 9.388], [6.18, 1.463, 9.424], [2.108, 7.098, 9.417], [7.943, 10.43, 11.291], [4.082, 10.486, 11.33], [1.856, 8.884, 11.315], [4.569, 4.719, 11.482], [2.354, 3.112, 11.513], [0.054, 4.748, 11.688], [6.069, 8.484, 11.796], [6.472, 2.674, 11.828], [1.774, 11.952, 12.092], [2.364, 6.114, 12.813], [6.685, 0.299, 13.709], [6.507, 6.012, 13.838], [3.947, 9.805, 14.054], [0.673, 2.712, 14.095], [0.85, 8.487, 14.04], [3.727, 3.759, 14.233], [1.032, 11.279, 15.281], [3.71, 1.037, 15.351], [3.829, 7.032, 15.556], [6.546, 9.01, 15.561], [6.39, 3.282, 15.648], [0.913, 5.353, 15.693], [6.534, 0.271, 16.985], [6.53, 6.196, 17.16], [0.985, 2.304, 17.206], [3.788, 10.135, 17.19], [1.077, 8.243, 17.115], [3.696, 4.222, 17.285], [6.559, 9.164, 18.678], [0.974, 5.239, 18.794], [3.731, 1.248, 18.655], [0.999, 11.18, 18.594], [3.815, 7.206, 18.717], [6.501, 3.236, 18.779], [6.523, 0.316, 20.198], [0.994, 8.155, 20.206], [3.77, 4.288, 20.425], [3.716, 10.124, 20.354], [6.554, 6.208, 20.365], [0.985, 2.3, 20.395], [3.814, 7.188, 21.969], [6.569, 3.297, 22.004], [0.951, 11.17, 21.828], [6.459, 9.161, 21.82], [1.0, 5.182, 22.006], [3.759, 1.332, 21.827]]}, "structure_relaxed_in_r2scan": {"lattice_angstrom": [[8.311, 0.0, 0.0], [0.0, 11.803, 0.0], [3.779, 2.532, 41.469]], "species": ["Y", "Y", "Y", "In", "In", "In", "In", "In", "In", "In", "In", "In", "As", "In", "As", "Y", "Y", "Y", "As", "As", "In", "As", "In", "As", "As", "As", "Al", "Al", "Al", "Al", "As", "As", "As", "In", "In", "As", "As", "In", "In", "Al", "Al", "Al", "Al", "As", "As", "As", "As", "As", "As", "As", "As", "In", "In", "In", "In", "Al", "As", "Al", "As", "Al", "As", "Al", "As", "As", "As", "As", "As", "In", "In", "In", "In", "Al", "As", "Al", "As", "Al", "As", "Al", "As", "As", "As", "As", "As", "In", "In", "In", "In", "Al", "As", "Al", "As", "Al", "As", "Al", "As", "As", "As", "As", "As", "In", "In", "In", "In", "Al", "Al", "Al", "Al", "As", "As", "As", "As", "As", "As", "In", "As", "In", "As", "In", "In", "Y", "Y", "In", "Y", "Y", "Y", "In", "In", "In", "In", "In", "In", "In", "In", "Y", "In", "In", "In", "Y", "Y", "In", "In", "In", "In", "In", "In", "In", "In", "In", "Y", "Y", "Y", "In", "In", "In", "In", "In", "In"], "cartesian_positions_angstrom": [[5.51, 5.601, -18.182], [2.699, 9.62, -18.078], [0.088, 1.69, -17.818], [2.678, 3.705, -17.826], [8.173, 7.851, -17.811], [5.566, 11.532, -17.727], [2.902, 6.778, -16.608], [5.398, 8.674, -16.427], [7.964, 4.911, -16.366], [5.225, 2.784, -16.312], [0.13, 10.58, -16.312], [3.048, 0.345, -15.94], [7.895, 2.395, -15.091], [5.369, 5.924, -15.099], [1.345, 5.866, -14.594], [6.128, 0.342, -14.256], [2.285, 3.154, -14.374], [1.968, 8.61, -14.102], [8.161, 10.33, -13.473], [3.954, 10.523, -13.422], [5.99, 8.688, -13.544], [4.576, 4.362, -13.163], [7.171, 3.728, -12.792], [2.05, 1.565, -11.756], [2.073, 7.206, -11.573], [6.295, 1.375, -11.498], [0.096, 11.843, -11.444], [4.038, 11.916, -11.406], [0.006, 5.819, -11.348], [4.168, 5.894, -11.313], [6.246, 7.244, -11.354], [0.083, 10.475, -9.374], [4.135, 10.497, -9.368], [2.049, 2.914, -9.471], [2.109, 8.792, -9.467], [4.129, 4.515, -9.276], [8.307, 4.539, -9.243], [6.265, 8.952, -9.374], [6.223, 2.945, -9.303], [0.035, 11.799, -7.283], [4.134, 11.8, -7.274], [4.155, 5.916, -7.256], [8.314, 5.94, -7.235], [2.082, 1.376, -7.31], [2.086, 7.278, -7.295], [6.23, 7.291, -7.299], [6.24, 1.311, -7.262], [8.311, 10.455, -5.194], [8.311, 4.554, -5.194], [4.156, 10.455, -5.194], [4.156, 4.554, -5.194], [6.233, 8.852, -5.194], [6.233, 2.951, -5.194], [2.078, 8.852, -5.194], [2.078, 2.951, -5.194], [8.311, 0.0, -3.117], [6.233, 7.249, -3.117], [8.311, 5.901, -3.117], [6.233, 1.348, -3.117], [4.156, 0.0, -3.117], [2.078, 7.249, -3.117], [4.156, 5.901, -3.117], [2.078, 1.348, -3.117], [8.311, 10.455, -1.039], [8.311, 4.554, -1.039], [4.156, 10.455, -1.039], [4.156, 4.554, -1.039], [6.233, 8.852, -1.039], [6.233, 2.951, -1.039], [2.078, 8.852, -1.039], [2.078, 2.951, -1.039], [8.311, 0.0, 1.039], [6.233, 7.249, 1.039], [8.311, 5.901, 1.039], [6.233, 1.348, 1.039], [4.156, 0.0, 1.039], [2.078, 7.249, 1.039], [4.156, 5.901, 1.039], [2.078, 1.348, 1.039], [8.311, 10.455, 3.117], [8.311, 4.554, 3.117], [4.156, 10.455, 3.117], [4.156, 4.554, 3.117], [6.233, 8.852, 3.117], [6.233, 2.951, 3.117], [2.078, 8.852, 3.117], [2.078, 2.951, 3.117], [8.311, 0.0, 5.194], [6.233, 7.249, 5.194], [8.311, 5.901, 5.194], [6.233, 1.348, 5.194], [4.156, 0.0, 5.194], [2.078, 7.249, 5.194], [4.156, 5.901, 5.194], [2.078, 1.348, 5.194], [0.028, 10.43, 7.226], [4.148, 4.533, 7.244], [4.167, 10.444, 7.261], [8.287, 4.557, 7.292], [2.048, 2.971, 7.254], [6.224, 2.945, 7.283], [6.256, 8.852, 7.278], [2.104, 8.817, 7.317], [8.16, 11.784, 9.255], [4.17, 11.85, 9.284], [4.303, 5.88, 9.292], [8.27, 5.844, 9.416], [2.023, 1.344, 9.362], [6.28, 7.304, 9.371], [6.199, 1.456, 9.428], [2.114, 7.107, 9.384], [7.979, 10.377, 11.26], [4.122, 10.51, 11.33], [1.935, 8.864, 11.328], [4.494, 4.66, 11.428], [2.262, 3.087, 11.502], [0.012, 4.793, 11.676], [6.061, 8.454, 11.798], [6.449, 2.664, 11.874], [1.773, 11.926, 12.097], [2.356, 6.094, 12.83], [6.699, 0.241, 13.722], [6.538, 6.055, 13.882], [3.963, 9.839, 14.049], [0.703, 2.684, 14.123], [0.757, 8.479, 13.995], [3.774, 3.745, 14.219], [1.062, 11.248, 15.325], [3.726, 1.056, 15.354], [3.841, 7.065, 15.573], [6.532, 9.079, 15.58], [6.408, 3.241, 15.635], [0.898, 5.339, 15.701], [6.546, 0.283, 17.044], [6.534, 6.19, 17.146], [1.016, 2.303, 17.216], [3.76, 10.16, 17.175], [1.058, 8.24, 17.11], [3.715, 4.245, 17.27], [6.559, 9.157, 18.684], [0.966, 5.21, 18.794], [3.729, 1.246, 18.679], [1.013, 11.165, 18.646], [3.809, 7.241, 18.734], [6.508, 3.237, 18.784], [6.54, 0.337, 20.235], [1.012, 8.15, 20.217], [3.754, 4.299, 20.412], [3.752, 10.16, 20.358], [6.544, 6.227, 20.367], [0.989, 2.264, 20.41], [3.812, 7.208, 21.998], [6.594, 3.322, 22.032], [0.954, 11.137, 21.86], [6.484, 9.152, 21.862], [0.996, 5.165, 22.014], [3.787, 1.336, 21.854]]}}], "notes_on_the_results": {"notes": ["the search could add or remove atoms at the chemical potentials given, as if from a reservoir, and the interface energy includes what that gained; had the two crystals been their only source, with pure elements left over or the alloy's proportions shifted, the same cells would give 0.84 J/m², or less if those elements reacted in turn"]}, "run_times": ["structure search with the learned potential PET-MAD (153 atoms): 655 s on 16 vCPUs (AMD EPYC).", "structure search with the learned potential PET-MAD (157 atoms): 803 s on 16 vCPUs (Intel Xeon).", "r²SCAN relaxation of a contact's cell in our DFT code (157 atoms): 176 s on 32 vCPUs (Intel Xeon).", "r²SCAN single point of a contact's cell in our DFT code (157 atoms): 74 s on 32 vCPUs (AMD EPYC).", "r²SCAN single point of the bulk semiconductor in our DFT code (4 atoms): 5 s on 16 vCPUs (AMD EPYC).", "r²SCAN single points of the bulk references in our DFT code, 4 runs (1 to 4 atoms): 6 to 9 s each on 8 vCPUs (AMD EPYC, Intel Xeon).", "r²SCAN single points of the bulk references in our DFT code, 2 runs (1 to 2 atoms): 5 s each on 16 vCPUs (AMD EPYC)."]}